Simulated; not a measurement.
{"formula": "Ba2SrWO6", "space_group": "Fm-3m", "property": "spin–orbit splittings at the band edges", "method": {"name": "r²SCAN with spin–orbit coupling", "program": "dft", "known_error": "In our tests on 11 semiconductors with no atom heavier than tellurium, r²SCAN's split-off energies were typically 5% under the measured ones (in Carrier and Wei, arXiv:cond-mat/0403409), while its gaps are usually too narrow, and its spin splittings have had only one test against measurement (Sakano et al., arXiv:1205.3005)."}, "notes": ["The bands, and so the gap, were made self-consistent with spin–orbit coupling, with no atom moved.", "The crystal has an inversion, which with time reversal keeps every level twofold, so no band's spins are split.", "The remaining notes are on the crystal's structure and ground state.", "In a wide-gap oxide of Ti, V, Nb, Ta, Mo or W, the gap in r²SCAN is typically 0 to 15% below the measured edge of absorption, by our tests."], "caution": "Some of these results are doubtful; see the notes after them.", "structure": {"cell": {"a": 8.611}, "sites": [["Ba", "8c", 0.25, 0.25, 0.25], ["Sr", "4a", 0, 0, 0], ["W", "4b", 0.5, 0.5, 0.5], ["O", "24e", 0.2769, 0, 0]], "relaxed_in": "r²SCAN", "starting_structure": "a calculated one from the Materials Project"}, "values": {"r²SCAN_gap_without_the_coupling_eV": 3.26, "r²SCAN_gap_with_the_coupling_eV": 3.24, "valence_top_at": "Γ", "conduction_bottom_at": "X", "valence_spin_splitting_meV": 0, "valence_spin_splitting_coefficient_α_eV_Å": 0, "conduction_spin_splitting_meV": 0, "conduction_spin_splitting_coefficient_α_eV_Å": 0}, "ground_state": {"method": "r²SCAN", "program": "dft", "energy_above_hull_meV_per_atom": 23, "magnetic_order": "none"}, "notes_on_the_results": {"notes": ["Without the coupling, the valence edge at Γ is a threefold level. With it, the second pair of levels there lies under 1 meV lower than the first, and the third 18 meV lower. The closest fit to one threefold level has a split-off energy of 18 meV. That doesn't count as a value, since without the coupling another level lies 336 meV lower, and the coupling here may be strong enough to mingle the two.", "Without the coupling, the conduction edge isn't a threefold level that lies clear of the other bands, so it gets no split-off energy.", "The remaining notes are on the crystal's structure and ground state.", "The crystal lies 23 meV per atom above another structure of this formula, one from the Materials Project in space group C2/m."]}, "run_times": {"this_property": ["r²SCAN+SOC single point with band energies (10 atoms, 4×4×4 k-mesh, with a search for the band edges over many further k-points): 11 s on 16 vCPUs (Intel Xeon)."]}}